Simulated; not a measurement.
{"formula": "Ni3PtO2(BO3)2", "space_group": "C2/m", "property": "magnetic ground state among collinear orders", "method": {"name": "r²SCAN+U (U = 2.4 eV on Ni)", "program": "dft", "known_error": "On oxides and halides with a U in our tests, it told rightly whether a magnet has a net moment or is an antiferromagnet in 158 of 184, missed measured ordered moments by 0.3 μB on average, and gave an order to 10 of 11 that really have none. Its competing phases and elements may have used any of our builds. Put on one zero, their energies agreed within 0.13 meV per atom in nine of ten, but about one magnetic run in fifty ended in another state."}, "notes": ["The moments are spins alone, and a site's is that within a sphere whose radius is about 0.4 of its atom's shortest bond.", "A label such as Ni1 counts that element's sites, in the structure's order.", "The values with spin–orbit coupling rest on a further run, with no atom moved and the spins started along c. All the others leave it out.", "In our tests on oxides of divalent Mn or Ni, the gap in r²SCAN with a U was mostly too narrow, by up to 1.8 eV."], "caution": "Some of these results are doubtful; see the notes after them.", "structure": {"cell": {"a": 16.596, "b": 3.111, "c": 5.221, "beta": 90.97}, "sites": [["Ni", "2a", 0, 0, 0], ["Ni", "4i", 0.1834, 0, 0.344], ["Pt", "2d", 0, 0.5, 0.5], ["B", "4i", 0.3488, 0, 0.1494], ["O", "4i", 0.0589, 0, 0.3418], ["O", "4i", 0.3074, 0, 0.373], ["O", "4i", 0.3203, 0, 0.9087], ["O", "4i", 0.4359, 0, 0.1693]], "relaxed_in": "r²SCAN+U (U = 2.4 eV on Ni)", "starting_structure": "a guess, made by putting other elements into another crystal's structure, and relaxing or resizing it with learned potentials"}, "values": {"magnetic_order": "antiferromagnetic", "kind_of_order_is_decided_in_this_method": true, "net_moment_μB_per_formula_unit": 0.0, "site_moments_μB": {"Ni1": [1.69, -1.69], "Ni2": [1.71, -1.71], "O2": [0.07, -0.07], "O3": [0.04, -0.04], "O4": [0.06, -0.06]}, "with_spin_orbit": {"sizes_of_spin_moments_μB": {"Ni": 1.71}}, "without_it_on_the_same_k_points": {"sizes_of_spin_moments_μB": {"Ni": 1.71}}, "list_of_orders": [{"order": "the ground state's order (spins opposed in none of the Ni1–Ni1 pairs at 3.11 Å, none of the Ni2–Ni2 pairs at 3.14 Å, all of the Ni1–Ni2 pairs at 3.51 Å and all of the Ni2–Ni2 pairs at 4.53 Å)", "energy_meV_per_magnetic_atom": -8.1}, {"order": "spins opposed in none of the Ni1–Ni1 pairs at 3.11 Å, all of the Ni2–Ni2 pairs at 3.14 Å, all of the Ni1–Ni2 pairs at 3.51 Å and none of the Ni2–Ni2 pairs at 4.53 Å", "energy_meV_per_magnetic_atom": -7.2}, {"order": "spins opposed in none of the Ni1–Ni1 pairs at 3.11 Å, none of the Ni2–Ni2 pairs at 3.14 Å, all of the Ni1–Ni2 pairs at 3.51 Å and none of the Ni2–Ni2 pairs at 4.53 Å", "energy_meV_per_magnetic_atom": -6.8}, {"order": "spins opposed in all of the Ni1–Ni1 pairs at 3.11 Å, half of the Ni2–Ni2 pairs at 3.14 Å, all of the Ni1–Ni2 pairs at 3.51 Å and half of the Ni2–Ni2 pairs at 4.53 Å", "energy_meV_per_magnetic_atom": -3.0}, {"order": "parallel spins", "energy_meV_per_magnetic_atom": 0}]}, "ground_state": {"method": "r²SCAN+U", "program": "dft", "energy_above_hull_meV_per_atom": 0}, "notes_on_the_results": {"notes": ["By their coarse meshes of k-points, the list's energies can be several meV off.", "Spins are parallel out to 3.14 Å, and opposed in all of the Ni1–Ni2 pairs at 3.51 Å and in all of the Ni2–Ni2 pairs at 4.53 Å.", "This is the lowest state found from 14 collinear starts. The list's distances and energies, per Ni, are from rougher runs with fewer k-points, on the structure relaxed from parallel spins. With the full k-points, and relaxed only where that promised a gain, this state lies 8.1 meV per Ni below parallel spins. Relaxing this order promised next to no gain, so its structure is the one to which the parallel start relaxed. The list leaves out further states, from −5.1 up."]}}